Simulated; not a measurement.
{"reaction": "V(NtBu)(OtBu)3 → V(NtBu)(OtBu)2 + OtBu", "what": "Loss of OtBu from tris(tert-butoxo)(tert-butylimido)vanadium as a radical, in the gas", "ligands": {"NtBu": "tert-butylimido", "OtBu": "tert-butoxo"}, "about": "Each species is calculated as one uncharged molecule in vacuum, in its lowest form found, whatever its form in a real solid, liquid or vapour. Molecules are chosen to fill series, and some have never been made.", "series": ["Loss of OtBu from M(NtBu)(OtBu)3 as a radical, in the gas", "Loss of X from V(NtBu)X3 as a radical, in the gas"], "method": {"program": "The DFT code, in Gaussian basis sets, with all electrons and scalar relativity (X2C).", "structures": "Shapes, conformers and spins were searched with the learned potential OrbMol-v2. The lowest few of each spin were then relaxed in PBE0-D3(BJ), which also gave the harmonic vibrations. That used x2c-TZVPPall on C and H, and the energies' basis on other atoms.", "energies": "Single points on those structures, each with a search for lower electronic states, in x2c-TZVPPall (quadruple zeta from K on) with added diffuse functions, and with no counterpoise correction. Open shells are unrestricted, and so is a singlet where that lowers it. Each species has the spin that is lowest in ωB97M-V, which is the main method. ωB97M(2) is a double hybrid. Its second-order term can fail badly for a partly filled d shell, above all in the first row.", "thermal_terms": "An ideal gas at 1 bar, of rigid rotors with PBE0-D3(BJ)'s unscaled harmonic vibrations. The entropy of modes under about 100 cm⁻¹ is damped by Grimme's formula. Only one conformer counts, so entropies and free energies of floppy molecules are rough. All the methods share these terms, and the spin–orbit shift.", "charges_and_bond_orders": "Intrinsic charges and spin populations come from the DFT code's own form of intrinsic atomic orbitals, and bond orders are Wiberg–Mayer indices in similar orbitals.", "spin_orbit_coupling": "Only degenerate radicals' first-order lowering is counted, from their PBE0 orbitals, or for a free atom from the DFT code's built-in PBE atom."}, "check_against_measurements": "This reaction counts as unchecked, as the check had too few cases like it. On 30 measured transition metals' bond enthalpies (nearly all to F, Cl or methyl, and none of them to Zr or Hf), ωB97M-V is off by a mean of 18 kJ/mol (4.8%), and passes the marks that were set beforehand.", "check_of_the_search": "Of 139 random reactions that were searched again, with 2.5 times the effort and other random starts, 0 of 263 species and 2 of 32 saddles came out over 4 kJ/mol lower. The largest fall in a barrier was 41 kJ/mol (13%). The reaction enthalpies moved by a mean of 0.1 kJ/mol (0.04%). That leaves out 1 whose repeat hadn't ended.", "products_less_reactants": {"enthalpy_at_298_K_kJ_per_mol": {"ωB97M-V": 337.9, "PBE0-D3(BJ)": 339.5, "r²SCAN-D4": 367.3, "ωB97M(2)": 389.5}, "agreement": "The 4 values agree on its sign. They span 52 kJ/mol, or 15% of ωB97M-V's.", "its_parts_kJ_per_mol": {"ωB97M-V electronic energy": 349.4, "spin–orbit shift": -0.8, "PBE0-D3(BJ) zero-point energy": -13.3, "heating to 298 K": 2.6}, "PBE0-D3(BJ)_entropy_at_298_K_J_per_mol_K": 227, "ωB97M-V_Gibbs_energy_at_1_bar_kJ_per_mol": {"298 K": 270, "500 K": 223, "700 K": 176}, "D3(BJ)_dispersion's_part_of_PBE0's_value_kJ_per_mol": 34.6}, "the_broken_bond_in_PBE0-D3(BJ)": {"ligand": "OtBu", "distances_Å": {"V–O": 1.762}, "bond_order": 0.92, "relaxed_force_constant_N_per_m": 373, "ligand's_intrinsic_charge_e": -0.35, "ligand's_Bader_charge_e": -0.53, "electronic_energy_to_part_the_unrelaxed_fragments_kJ_per_mol": 390, "their_relaxation_afterwards_kJ_per_mol": {"the rest": -35, "the ligand": -4}}, "ceilings_on_the_rate": {"method": "A rough ceiling, as no path was searched: the equilibrium constant, times the rate at which the two products would rejoin if every collision of hard spheres 5 Å across did so, and at most kT/h. A barrier to rejoining, a change of spin or the need to line up makes the real rate lower, perhaps by powers of ten. It's the forward rate alone, in the high-pressure limit, so a small molecule at a reactor's pressure can be far slower, and a surface far faster. The rates aren't checked against measurements, and an error of 10 kJ/mol changes one 8-fold at 300 °C. The methods share their entropies, whose error can be tenfold too, and isn't in the spread.", "200 °C": {"log10_of_the_rate_per_s": {"ωB97M-V": -15.6, "PBE0-D3(BJ)": -15.8, "r²SCAN-D4": -18.9, "ωB97M(2)": -21.3}, "spread_across_methods_in_powers_of_ten": 5.7, "in_ωB97M-V": {"set_by": "the products' parting", "ΔH_kJ_per_mol": 336, "log10_of_the_prefactor_of_exp(−ΔH/RT)_per_s": 21.5}}, "300 °C": {"log10_of_the_rate_per_s": {"ωB97M-V": -9.1, "PBE0-D3(BJ)": -9.3, "r²SCAN-D4": -11.8, "ωB97M(2)": -13.8}, "spread_across_methods_in_powers_of_ten": 4.7, "in_ωB97M-V": {"set_by": "the products' parting", "ΔH_kJ_per_mol": 335, "log10_of_the_prefactor_of_exp(−ΔH/RT)_per_s": 21.5}}, "400 °C": {"log10_of_the_rate_per_s": {"ωB97M-V": -4.6, "PBE0-D3(BJ)": -4.7, "r²SCAN-D4": -6.8, "ωB97M(2)": -8.6}, "spread_across_methods_in_powers_of_ten": 4.0, "in_ωB97M-V": {"set_by": "the products' parting", "ΔH_kJ_per_mol": 334, "log10_of_the_prefactor_of_exp(−ΔH/RT)_per_s": 21.4}}}, "species": [{"species": "V(NtBu)(OtBu)3", "name": "tris(tert-butoxo)(tert-butylimido)vanadium", "formula": "C16H36NO3V", "spin": "singlet", "starts_relaxed": {"by the learned potential": 48, "by DFT, until clearly higher": 2}, "in_PBE0-D3(BJ)": {"bonds_to_the_centre": [{"ligand": "NtBu", "count": 1, "distances_Å": {"V–N": 1.623}, "bond_order": 2.03, "relaxed_force_constant_N_per_m": 729, "ligand's_intrinsic_charge_e": -0.34}, {"ligand": "OtBu", "count": 3, "distances_Å": {"V–O": 1.761}, "bond_order": 0.92, "relaxed_force_constant_N_per_m": 373, "ligand's_intrinsic_charge_e": -0.35}], "angles_degrees": {"N–V–O": [111], "O–V–O": [108]}, "centre's_charge_e": {"intrinsic": 1.38, "Bader": 2.2}, "dipole_moment_D": 2.54, "highest_filled_level_eV": -7.13, "orbital_gap_eV": 6.26, "zero_point_energy_kJ_per_mol": 1327.2, "entropy_at_298_K_J_per_mol_K": 738, "strongest_harmonic_infrared_bands_[cm⁻¹,km/mol]": [[1034, 878], [1044, 210], [1212, 511], [3053, 235], [3135, 244]], "atoms_Å": "V 0.000 0.000 0.000; C -0.624 -3.104 -2.185; C -0.765 -2.884 -0.678; C -2.213 -3.139 -0.258; C 0.160 -3.846 0.067; N -0.406 -1.530 -0.358; H -0.943 -4.116 -2.445; H 0.411 -2.980 -2.501; H -1.240 -2.395 -2.739; H -2.898 -2.501 -0.816; H -2.348 -2.942 0.806; H -2.480 -4.180 -0.453; H -0.074 -4.877 -0.207; H 0.040 -3.743 1.146; H 1.203 -3.651 -0.182; C -0.736 -1.395 3.187; C 0.508 -0.565 2.910; C 1.736 -1.451 2.749; C 0.727 0.450 4.023; O 0.325 0.175 1.722; H -0.913 -2.089 2.365; H -0.625 -1.968 4.109; H -1.607 -0.745 3.281; H 1.925 -2.027 3.657; H 1.594 -2.144 1.920; H 2.613 -0.837 2.538; H 1.599 1.067 3.803; H 0.886 -0.053 4.979; H -0.143 1.103 4.113; C 1.560 -0.003 -3.211; C 2.331 0.083 -1.902; C 3.409 1.155 -1.987; C 2.946 -1.259 -1.536; O 1.446 0.488 -0.879; H 0.758 -0.737 -3.128; H 1.116 0.965 -3.447; H 2.217 -0.295 -4.033; H 4.132 0.914 -2.769; H 2.959 2.123 -2.214; H 3.936 1.235 -1.036; H 2.165 -2.013 -1.434; H 3.476 -1.183 -0.585; H 3.650 -1.586 -2.303; C -2.810 0.410 -2.145; C -2.652 1.153 -0.828; C -3.004 2.624 -1.002; C -3.508 0.526 0.263; O -1.300 1.110 -0.425; H -3.846 0.440 -2.488; H -2.176 0.862 -2.910; H -2.512 -0.631 -2.026; H -2.855 3.159 -0.064; H -4.046 2.739 -1.308; H -2.365 3.076 -1.762; H -3.220 -0.514 0.418; H -3.368 1.064 1.202; H -4.567 0.559 -0.003"}}, {"species": "V(NtBu)(OtBu)2", "name": "bis(tert-butoxo)(tert-butylimido)vanadium", "formula": "C12H27NO2V", "spin": "doublet", "⟨S²⟩_in_ωB97M-V": 0.774, "starts_relaxed": {"by the learned potential": 48, "by DFT, until clearly higher": 2}, "in_PBE0-D3(BJ)": {"bonds_to_the_centre": [{"ligand": "NtBu", "count": 1, "distances_Å": {"V–N": 1.635}, "bond_order": 2.01, "relaxed_force_constant_N_per_m": 689, "ligand's_intrinsic_charge_e": -0.42}, {"ligand": "OtBu", "count": 2, "distances_Å": {"V–O": 1.768}, "bond_order": 0.9, "relaxed_force_constant_N_per_m": 378, "ligand's_intrinsic_charge_e": -0.4}], "angles_degrees": {"N–V–O": [118], "O–V–O": [124]}, "centre's_charge_e": {"intrinsic": 1.23, "Bader": 1.88}, "centre's_intrinsic_spin_population": 1.24, "dipole_moment_D": 0.93, "highest_filled_level_eV": -6.3, "orbital_gap_eV": 5.04, "zero_point_energy_kJ_per_mol": 992.6, "entropy_at_298_K_J_per_mol_K": 643, "strongest_harmonic_infrared_bands_[cm⁻¹,km/mol]": [[1054, 659], [1215, 354], [1324, 180], [3046, 149], [3135, 317]], "atoms_Å": "V 0.000 0.000 0.000; C 3.247 -0.455 -2.025; C 2.004 -1.335 -1.898; C 1.329 -1.488 -3.261; C 2.392 -2.708 -1.350; N 1.078 -0.714 -1.001; H 3.714 -0.315 -1.049; H 2.981 0.525 -2.423; H 3.977 -0.914 -2.696; H 0.433 -2.104 -3.175; H 1.038 -0.512 -3.652; H 2.009 -1.960 -3.974; H 2.847 -2.607 -0.363; H 1.511 -3.345 -1.259; H 3.108 -3.199 -2.013; C -2.643 -2.293 2.198; C -1.461 -2.368 1.242; C -1.858 -3.063 -0.053; C -0.284 -3.079 1.892; O -1.073 -1.043 0.941; H -2.356 -1.766 3.109; H -3.469 -1.753 1.734; H -2.988 -3.293 2.469; H -2.169 -4.092 0.137; H -1.013 -3.073 -0.744; H -2.686 -2.533 -0.527; H 0.566 -3.097 1.208; H -0.545 -4.106 2.153; H 0.015 -2.557 2.803; C 0.355 2.936 -2.011; C 0.480 2.967 -0.494; C -0.327 4.117 0.091; C 1.940 3.065 -0.079; O -0.053 1.767 0.027; H 0.905 2.083 -2.412; H 0.754 3.851 -2.453; H -0.693 2.839 -2.301; H -0.256 4.111 1.179; H -1.377 4.019 -0.186; H 0.042 5.077 -0.276; H 2.390 3.987 -0.452; H 2.500 2.217 -0.478; H 2.024 3.054 1.009"}}, {"species": "OtBu", "name": "tert-butoxyl radical", "formula": "C4H9O", "smiles": "CC(C)(C)[O]", "spin": "doublet", "⟨S²⟩_in_ωB97M-V": 0.754}], "run_times": ["search over shapes, conformers and spins, with the learned potential OrbMol-v2, 3 runs (14 to 57 atoms): 17 to 1,326 s each on 4 vCPUs (AMD EPYC, Intel Xeon).", "PBE0-D3(BJ) relaxations and vibrations, in the DFT code (57 atoms): 872 s on 32 vCPUs (AMD EPYC).", "single points in four functionals, with PBE0's charges and bond orders, in the DFT code (57 atoms): 481 s on 32 vCPUs (AMD EPYC).", "PBE0-D3(BJ) relaxations and vibrations, in the DFT code (43 atoms): 1,626 s on 16 vCPUs (AMD EPYC).", "single points in four functionals, with PBE0's charges and bond orders, in the DFT code (43 atoms): 676 s on 16 vCPUs (AMD EPYC).", "PBE0-D3(BJ) relaxations and vibrations, in the DFT code (14 atoms): 50 s on 4 vCPUs (AMD EPYC).", "single points in four functionals, with PBE0's charges and bond orders, in the DFT code (14 atoms): 85 s on 4 vCPUs (AMD EPYC).", "PBE0-D3(BJ) single points of the two unrelaxed fragments, in the DFT code (43 atoms): 42 s on 16 vCPUs (AMD EPYC)."]}